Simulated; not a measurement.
{"formula": "ScMg2Au8", "space_group": "C2/m", "property": "Bader charges", "method": {"name": "r²SCAN, with Bader's analysis of the density", "program": "our DFT code", "known_error": "In our tests on over 100 crystals, our DFT code's and VASP's mean charges of an element differed by 0.01 e in the median, and by about 0.3 e at most, in perchlorates, where our DFT code's match a calculation with all the electrons."}, "notes": ["Sites are numbered by element in the order of the structure's list, and are given only where an element's atoms differ by 0.05 e or more.", "A Bader charge is not an oxidation state: in a salt it's usually smaller, and in an alloy it also counts how the atoms share the space.", "Our own script averages the atoms' charges, and gives any maximum of the density on a bond between two like atoms of a non-metal or metalloid to those atoms.", "Electrons between the atoms, as in an electride, count as an atom's unless the density has a maximum there.", "The values leave out spin–orbit coupling."], "structure": {"cell": {"a": 14.788, "b": 4.11, "c": 6.642, "beta": 106.96}, "sites": [["Sc", "2a", 0, 0, 0], ["Mg", "4i", 0.2785, 0, 0.3457], ["Au", "4i", 0.1018, 0, 0.4525], ["Au", "4i", 0.1786, 0, 0.9082], ["Au", "4i", 0.3587, 0, 0.8079], ["Au", "4i", 0.4588, 0, 0.2719]], "relaxed_in": "r²SCAN", "starting_structure": "a calculated one from the Alexandria database"}, "values": {"mean_charges_e": {"Sc": 1.72, "Mg": 1.64, "Au": -0.62}, "charges_of_unlike_sites_e": {"Au1": -0.72, "Au2": -0.6, "Au3": -0.71, "Au4": -0.46}, "mean_basin_volumes_Å3": {"Sc": 10.2, "Mg": 5.6, "Au": 21.5}}, "ground_state": {"method": "r²SCAN", "program": "our DFT code", "energy_above_hull_meV_per_atom": 25, "magnetic_order": "none"}, "repeats": [{"of": "Bader's analysis", "report": ["The program critic2 divided VASP's r²SCAN density of our DFT code's structure among the atoms by Bader's method.", "Bader charges, in e, as each element's mean: Sc +1.71, Mg +1.59 and Au −0.61.", "Where an element's atoms differ, their charges by site are: Au1 −0.71, Au2 −0.58, Au3 −0.71 and Au4 −0.45."]}], "run_times": {"this_property": ["Our DFT code, r²SCAN single point with Bader charges (11 atoms, 450 k-points): 17 s on 16 vCPUs (Intel Xeon)."]}}